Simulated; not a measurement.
{"formula": "LiNb3O8", "space_group": "Cmcm", "property": "point defect", "of": {"defect": "interstitial H"}, "method": {"name": "r²SCAN supercell at one k-point, searched from several starting structures in PBEsol, corrected for its size, and set against HSE06's band edges", "program": "VASP 6.6.1, with our DFT code for the band edges and the permittivity, and pydefect 0.10.1 for the correction"}, "notes": ["Charges from +1 to −1 were calculated, in a supercell of 72 atoms whose images lie 9.6 Å apart. There, at one mean-value k-point, away from Γ, VASP relaxed eleven defect structures with PBEsol, and then, with r²SCAN, the best at each charge that the defect held. A relaxation stops, often at its first step in the second functional, once it is predicted to gain under 4 meV more in the first or 8 meV in the second, and that gain is counted. One that runs out of steps may have up to 50 meV left. The size correction (after Kumagai and Oba) uses a static permittivity of 7 to 22 by axis.", "Only its likeliest places were calculated, so a lower one may have been missed. Only the nearest neighbours are listed, so longer bonds may be left out. In such a compound of Nb, HSE06's gap may be too wide as well as too narrow, and the levels' depths err with it. The edges' error also passes into the formation energies of charged states, and of those with a shallow or localised carrier.", "The remaining notes are on the crystal's structure and ground state.", "In a wide-gap oxide of Ti, V, Nb, Ta, Mo or W, the gap in r²SCAN is typically 0 to 15% below the measured edge of absorption, by our tests."], "caution": "Some of these results are doubtful; see the notes after them.", "values": {"host_band_gap_eV": 4.15, "stable_charges": [1, 0], "further_charges_may_be_stable": true, "transition_levels": [{"charges": "+1/0", "above_valence_band_eV": null, "below_conduction_band_eV": null}], "formation_energy_with_fermi_level_at_valence_band_top_eV": {"+1": -2.75, "0": null, "-1": 5.84}, "formation_energy_with_fermi_level_in_mid_gap_eV": -0.68, "growth_for_these_energies": {"favours_the_defect": "most", "chemical_potentials_from_elements_at_0_K_eV": {"H": -0.71}, "in_equilibrium_with": ["H₂ gas at 1000 K and 1 bar"]}, "unpaired_electrons": {"+1": 0, "0": 1}}, "structure": {"cell": {"a": 3.804, "b": 20.675, "c": 8.832}, "sites": [["Li", "4c", 0, 0.0139, 0.25], ["Nb", "4c", 0, 0.2596, 0.25], ["Nb", "8f", 0, 0.1274, 0.5562], ["O", "4c", 0, 0.788, 0.25], ["O", "4c", 0, 0.9208, 0.25], ["O", "8f", 0, 0.0645, 0.0746], ["O", "8f", 0, 0.2039, 0.0919], ["O", "8f", 0, 0.3469, 0.0909]], "relaxed_in": "r²SCAN", "starting_structure": "a guess, made by putting other elements into another crystal's structure, and relaxing or resizing it with learned potentials"}, "ground_state": {"method": "r²SCAN", "program": "our DFT code", "energy_above_hull_meV_per_atom": 36, "magnetic_order": "none"}, "notes_on_the_results": {"notes": ["Aligned by the mean electrostatic potential, HSE06's valence-band top lies 0.70 eV below r²SCAN's, and its conduction-band bottom 0.36 eV above r²SCAN's, whose gap is 3.09 eV with the supercell's settings. Unless it is said below, a deep level stays put while those edges move, so its depth changes by that edge's shift.", "It isn't known whether the defect can turn negative.", "At a charge of +1, it has 2 O at 1.10 to 1.32 Å. At a charge of 0 the defect has the localised electron. 36% of its orbital is on one Nb, with 36% in all on four more Nb nearby. The first Nb's 6 bonds to O, of 1.88 to 2.35 Å, change by between −0.02 and +0.06 Å.", "At a charge of −1 it or the atoms near it can rearrange, but the best such structure that was found misses being stable by 0.56 eV where it comes nearest: it has 1 Nb at 1.80 Å.", "The following capture's numbers are only for information, and aren't settled, since the energy of one of its two charges isn't. At a charge of 0 the defect can capture a hole from the valence-band top, which frees 3.88 eV. The atoms then move, by 1.0 amu^½ Å in mass-weighted distance, and give 0.45 eV to phonons, so the emission peaks at 3.43 eV. Of that relaxation, 0.29 eV is the correction for the cell's size, mostly for the ions' polarisation beyond it. The motion and its forces are only those within the cell. By the forces that set off that motion, the phonons' mean energy is 90 meV, and so the Huang–Rhys factor is 5.1. That makes the band 0.48 eV wide at half its height in the cold, and 0.49 eV at 300 K. The two states' parabolas cross 6.5 eV up, which is the classical barrier to capture without light. Any error in HSE06's gap passes into these energies.", "At a charge of 0 the electron is loosely trapped. In our tests such ones came out up to 1.1 eV deeper than in HSE06, so that charge's energy and levels aren't settled.", "These numbers aren't settled, and are only for information. With the Fermi level at the valence-band top, the formation energy came out at 1.13 eV at a charge of 0. A localised carrier's energy is from an orbital of the distorted cell without it, and moves with its band edge from r²SCAN to HSE06. Counted from the valence-band top, the runs put the level (+1/0) at 3.88 eV.", "H₂ is taken as no richer than at 1000 K and 1 bar, and all else is at 0 K. Steam and hydrogen's other gaseous compounds are counted only as solids at 0 K, so in a crystal that hydrogen reduces easily the true formation energy is higher. With the Fermi level less than 2.75 eV above the valence-band top its energy is below zero, so it would form until it had pushed the Fermi level back.", "The remaining notes are on the crystal's structure and ground state.", "The crystal lies 36 meV per atom above another structure of this formula, a measured one (COD 9015591) in space group P2_1/c."], "on_the_method": {"known_error": "This sort of defect wasn't checked systematically, but donors' levels deeper than 0.1 eV were 0.4 eV from measured ones on average, and anion vacancies' 0.6 eV; formation energies were 0.5 eV off for Schottky and Frenkel pairs, nearly all in halides, and a like calculation of neutral oxygen vacancies was 0.8 eV off."}}, "run_times": {"this_property": ["Our DFT code, r²SCAN single point (24 atoms, 36 k-points): 11 s on 4 vCPUs (AMD EPYC).", "Our DFT code, HSE06 single point with band energies (24 atoms, 36 k-points, bands at 1 k-point): 84 s on 16 vCPUs (AMD EPYC).", "Our DFT code, r²SCAN single point with band energies (24 atoms, 80 k-points, bands at 4 k-points): 22 s on 4 vCPUs (AMD EPYC).", "Our DFT code, r²SCAN DFPT Γ-point phonons, permittivity and Born charges with their ground state (24 atoms, 36 k-points, further k-points of its own for the field's response): 49 s on 16 vCPUs (AMD EPYC).", "pydefect, finite-size charge corrections, 15 runs: 2 to 3 s each on 4 vCPUs (Intel Xeon), summing to 34 s.", "Its runs, timed or not, include those on the perfect crystal, and any on an element, but not those behind its hull of competing phases."]}}